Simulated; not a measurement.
{"property": "adsorption energy", "adsorbate": "Pd(hfac)2", "adsorbate_name": "bis(hexafluoroacetylacetonato)palladium", "adsorbate_formula": "C10H2F12O4Pd", "surface": "α-cristobalite SiO₂(101) with 4.9 single silanols per nm²", "series": ["Adsorption of compounds of Pd on α-cristobalite SiO₂(101) with 4.9 single silanols per nm², changing the ligands"], "definition": "The energy of the slab with one adsorbate, less those of the relaxed clean slab and the free adsorbate, so that a negative one means binding. It has no zero-point, thermal or spin–orbit term.", "method": "Plane-wave PAW DFT, with a dipole correction and Gaussian smearing of 0.01 eV, extrapolated to none. r²SCAN+rVV10 relaxed the slabs at a cutoff of 570 eV with the Γ point. rev-vdW-DF2, RPBE-D3, HSE06-D3 and ωB97M-V are self-consistent single points on those structures, at 510 eV (570 for ωB97M-V). D3 is the dftd3 library's, with zero damping for RPBE and Becke–Johnson damping for HSE06. The free adsorbate is in a box, at Γ, relaxed from a conformer that the learned potential OrbMol chose. The DFT code's cutoffs are the middle of a smooth edge, and its single points have its search for lower electronic states. The slab's runs have no spin, and that with the adsorbate was tested for a magnetic state.", "slab": "The slab was cut from the bulk crystal, with two sheets of tetrahedra. Its lowest layers are held at the bulk's places, and their cut bonds are capped with H. Its top was annealed with the learned potential PET-MAD-S 1.6, and r²SCAN+rVV10 then chose among several forms. Its cell has 64 O, 32 Si and 16 H, and one adsorbate on one side, which is 0.61 per nm².", "search": "The learned potential PET-MAD with D3 and another learned potential proposed poses from 240 starts and 56 further moves. DFT took a few steps in 10 trials, and went on to relax 4. The search was for the whole molecule, and didn't look for its reactions, whose products may lie much lower. Starts were put in contact, so a barrier may lie between the gas and a structure here.", "known_errors": "Against 14 measured energies of small molecules on hydroxylated silica, r²SCAN+rVV10 failed our check. It missed them by 0.51 eV on average (95% of their mean), mostly binding too strongly, and changes between like cases by 0.30 eV (326%). The other methods' errors in the energies were 83% in rev-vdW-DF2, 78% in RPBE-D3, 101% in HSE06-D3 and 93% in ωB97M-V. All but one of those cases set a powder against the best site of a small patch of glass, which has deep hollows and strained Si. They leave out additions across a Si–O bond, by a rule made after the first results. On quartz, the one crystal, r²SCAN+rVV10's error was 5%. None of those adsorbates had F or Pd. In 76 adsorptions of molecules on silicon and, less often, its oxide and nitride, mostly weak ones, the mean differences from our values corrected to CCSD(T) were 8% (0.05 eV) for r²SCAN+rVV10, 10% for rev-vdW-DF2, 12% for ωB97M-V, 15% for RPBE-D3 and 17% for HSE06-D3. In 70 random cases, two searches that were at least as thorough as this one differed by over 0.05 eV in five (by up to 1.2 eV, or about 50%), and in a sixth only one of them found a minimum with the molecule whole. So a lower structure is missed in a few per cent or more. In 25 cases, 1.3 to 2 times the area moved the energy by 0.02 eV on average (1%), and 0.19 at most. In 27 cases on nine crystalline faces, a slab half as thick again moved it by 0.01 eV on average (1%) and 0.08 at most, but on rutile TiO₂(110) the thickness moved it by up to 0.3 eV (12%).", "adsorption_energy_eV": {"r²SCAN+rVV10": -1.27, "rev-vdW-DF2": -0.96, "RPBE-D3": -0.82, "HSE06-D3": -1.1, "ωB97M-V": -1.27}, "agreement": "The 5 functionals agree on the sign. They span 0.45 eV, or 35% of r²SCAN+rVV10's value.", "log10_of_the_desorption_rate_per_s": {"about": "Only an estimate, which takes the binding energy for the barrier. Its prefactor of 1e16 per second is assumed, and could be off by two or three powers of ten. Each 0.1 eV of error in the energy is about another, and r²SCAN+rVV10 mostly binds too strongly, so the true rate is probably higher, and may lie outside the range. A reaction may come first.", "150 °C": {"r²SCAN+rVV10": 1, "range_over_the_functionals": [1, 6]}, "300 °C": {"r²SCAN+rVV10": 5, "range_over_the_functionals": [5, 9]}}, "in_r²SCAN+rVV10": {"geometry": {"about": "A bond here is a distance within 0.4 Å of the sum of two covalent radii, or 0.3 Å with H.", "binding": "No atom of it is within bonding distance of the surface. It accepts 3 hydrogen bonds.", "hydrogen_bonds_ang": [{"surface O–H···O": 2.01}, {"surface O–H···O": 2.05}, {"surface O–H···F": 2.13}], "height_of_its_lowest_F_over_the_outermost_O_ang": 0.36, "its_most_changed_bonds_free_and_adsorbed_ang": {"C–F": [[1.337, 1.353], [1.339, 1.329], [1.337, 1.329], [1.339, 1.331]], "Pd–O": [[1.98, 1.992], [1.98, 1.989], [1.98, 1.979], [1.98, 1.979]]}, "largest_move_in_the_slab_but_for_H_ang": {"O": 0.33}, "shortest_distance_to_its_periodic_images_ang": 3.65}, "parts_of_the_energy_eV": {"straining_the_slab": 0.21, "straining_the_adsorbate": 0.07, "between_its_periodic_images_without_the_slab": -0.05, "joining_the_two_in_those_shapes": -1.5}, "rVV10's_term_within_the_whole_eV": -0.78, "bader_charges_e": {"net_on_the_adsorbate's_atoms": -0.01, "at_its_closest_bonds_before_and_after": {"adsorbate O (which had bonds to 1 C and 1 Pd)": [-1.09, -1.11], "surface H (which had bonds to 1 O)": [0.62, 0.63], "adsorbate F (which had bonds to 1 C)": [-0.66, -0.66]}}, "dipole_of_the_free_adsorbate_debye": 0.01, "shift_of_the_vacuum_level_on_adsorption_eV": -0.52, "other_relaxed_structures": [{"binding": "No atom of it is within bonding distance of the surface. It accepts 1 hydrogen bond.", "energy_from_the_same_zero_eV": -1.21}, {"binding": "No atom of it is within bonding distance of the surface, and it has no ordinary hydrogen bond.", "energy_from_the_same_zero_eV": -1.14}], "structure": {"about": "In Å, from the slab's nearest atom, with z along the outward normal.", "cell_ang": [[12.857, 0.0, 0.0], [-2.052, 12.692, 0.0], [0.0, 0.0, 32.0]], "adsorbate": ["Pd 2.19 -1.14 1.80", "F 3.06 3.88 2.89", "C 2.35 3.09 2.07", "F 2.55 3.52 0.81", "F 1.06 3.24 2.37", "C 2.78 1.62 2.17", "O 1.85 0.81 1.94", "C 4.13 1.37 2.42", "C 4.70 0.11 2.32", "C 6.22 -0.03 2.44", "F 6.54 -1.02 3.28", "F 6.73 -0.34 1.23", "F 6.81 1.09 2.86", "O 4.14 -1.00 2.08", "H 4.78 2.21 2.62", "F 2.40 -5.87 2.50", "C 2.09 -5.36 1.29", "F 1.20 -6.15 0.71", "F 3.21 -5.36 0.55", "C 1.58 -3.92 1.45", "O 2.52 -3.09 1.62", "C 0.21 -3.70 1.42", "C -0.35 -2.43 1.44", "C -1.87 -2.31 1.24", "F -2.52 -3.39 1.70", "F -2.13 -2.19 -0.07", "F -2.36 -1.23 1.86", "O 0.22 -1.30 1.52", "H -0.45 -4.54 1.26"], "nearest_atoms_of_the_slab": ["H 0.00 0.00 0.00", "H 3.77 -3.10 -0.01", "H 7.19 -2.21 0.32", "O -1.72 -5.64 -0.34", "H 3.81 -0.50 -0.55", "H 0.06 2.82 -0.34", "O 3.93 -2.65 -0.85", "O -4.02 -0.84 -1.80", "O 0.08 0.48 -0.83", "O 3.74 0.46 -0.47", "H -2.54 -6.11 -0.16", "O 7.45 -2.70 -0.46", "O 3.45 -7.25 -1.77", "O -1.52 -0.75 -2.64", "O -2.87 -4.19 -2.23", "O -0.27 -4.05 -1.77", "O -0.25 3.73 -0.44", "O 4.56 -4.87 -2.26", "O 0.87 -7.35 -2.24", "Si -1.55 -5.03 -1.83", "O 2.55 2.11 -2.20", "Si 3.75 -3.48 -2.26", "Si 2.17 -8.24 -1.86", "O 6.26 -1.03 -2.20", "Si -2.98 -0.09 -2.78", "Si 7.60 -1.87 -1.86", "Si -0.01 -0.32 -2.25", "H -0.57 -9.07 -0.43"]}}, "orbital_levels_from_the_vacuum_eV": {"about": "A thin slab's edges differ from a thick crystal's, and may be those of either face. An empty level within 1.2 eV of the vacuum is left out.", "r²SCAN+rVV10": {"clean_slab_over_the_whole_zone": {"highest_filled": -8.31, "lowest_empty": -1.59}, "free_adsorbate": {"highest_filled": -6.81, "lowest_empty": -4.03}, "with_the_adsorbate_on_the_mesh": {"highest_filled": -6.74, "lowest_empty": -4.03, "shares_of_those_on_the_adsorbate": [0.98, 0.99]}}, "HSE06": {"clean_slab_over_the_whole_zone": {"highest_filled": -9.17, "lowest_empty": -1.4}, "free_adsorbate": {"highest_filled": -7.55, "lowest_empty": -3.7}, "with_the_adsorbate_on_the_mesh": {"highest_filled": -7.43, "lowest_empty": -3.67, "shares_of_those_on_the_adsorbate": [0.98, 0.98]}}}, "runs_below": "They are those on the slab with its adsorbate, and any that ran out of memory. The references' had like inputs, and are left out with their warnings. The first steps were stopped after six on purpose, which the DFT code can call a failure.", "run_times": ["run in the DFT code that needed more memory, 7 runs: 41 to 289 s each on 8 vCPUs (AMD EPYC).", "relaxations with a learned potential, and not DFT (141 atoms): 62 s on one shared H100.", "search for poses with the learned potential PET-MAD-S 1.6.0 and D3 (141 atoms): 2,361 s on 16 vCPUs (AMD EPYC).", "r²SCAN+rVV10 first steps from several poses in the DFT code, 3 runs (141 atoms): 282 to 556 s each on 8 vCPUs (AMD EPYC).", "r²SCAN+rVV10 relaxation, 4 runs (141 atoms): 158 to 483 s each on 8 vCPUs (AMD EPYC).", "r²SCAN+rVV10 single point, 4 runs (141 atoms): 156 to 237 s each on 16 vCPUs (AMD EPYC, Intel Xeon).", "rev-vdW-DF2 and RPBE single points (141 atoms): 77 s on 8 vCPUs (AMD EPYC).", "HSE06 single point (141 atoms): 24 s on one H200.", "ωB97M-V single point (141 atoms): 32 s on one H200."]}